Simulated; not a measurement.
{"material": "Pca2₁ HfO₂(110) on Pm-3m NiAl(110)", "what": "A dielectric film's permittivity, and the inverse capacitance of its ideal interface, calculated in r²SCAN+rVV10", "check_against_measurements": "The interface capacitance from this method failed its check against measurements, so it is only an ideal, abrupt interface's and shouldn't be taken for a real device's. On six measured capacitors it did worse than guessing, being about 60 m²/F too low for two of amorphous Al₂O₃, for which sapphire stood in, and from 7 too low to 9 too high for the others. The permittivities were far better than guessing, but also missed the bars that were set beforehand: the static one through a few crystals with soft modes, and the electronic one narrowly.", "cell": {"method": "Both lattices are from r²SCAN+rVV10 in VASP, and the electrode is strained to fit the film. This is the pair's smallest fit, whose faces needn't be those that would grow. The learned potential PET-MAD, with D3's dispersion, relaxed 32 placings and chose the endings and how the two lie. r²SCAN+rVV10 in our DFT code then relaxed the stack to 0.01 eV/Å, within any symmetry that it nearly had, and with the electrode's last 3 Å held where that potential left it. The DFT runs have no spin. It wasn't searched for unstable modes, and nothing tests whether the two would react.", "film": {"bulk_lattice_lengths_A": [5.223, 5.015, 5.037], "atoms": 72, "thickness_between_outer_atoms_A": 20.3, "plane_at_the_interface_before_relaxing": "2 Hf and 3 O"}, "electrode": {"bulk_lattice_lengths_A": [2.857, 2.857, 2.857], "atoms": 30, "thickness_between_outer_atoms_A": 8.2, "plane_at_the_interface_before_relaxing": "3 Ni and 3 Al", "strain_in_the_plane": "+3.5% and +1.8%"}, "shortest_distance_across": "1.81 Å, from the electrode's Al to the film's O"}, "definitions": "The permittivity is along the film's normal. For a film of thickness t, 1/C per area is t/(ε ε₀) plus this one interface's inverse capacitance, and a capacitor's other interface adds its own. t counts from where the film would begin if all its atoms had the density of its middle, and each Å by which that plane is moved into the film adds 11.29/ε m²/F. A negative value only means that the film acts thinner than t. The added oxide thickness is the same quantity in Å of SiO₂. The electrode's imperfect screening is included. A small part of that, the Fermi level's rise within its bands, was worked out from its levels outside the program. Here t counts from 1.08 Å above the electrode's highest atom. Our DFT code's own output counts t from the input's dielectric_boundary, midway between the two sides, and lacks that small part, so it prints another value.", "with_relaxed_ions": {"method": "r²SCAN+rVV10, on 5×4 k-points with 0.15 eV of Gaussian smearing. A charged sheet over the film draws in 3×10¹² electrons per cm², and the values come from a straight line through the potential's change in the film. The ions relax in its field, at 0 K, with the film free along its normal and in shear but clamped in its plane. Constant forces cancel those that the first relaxation left.", "program": "Our DFT code (PAW, 500 eV)", "known_error": "The permittivity was a median of 4% from measurements at room temperature, on 39 crystals, but four of the five measured above 30 came out 18 to 110% too high. The inverse capacitance failed its check, and in trials on about 40 stacks a thicker film, a tighter relaxation or an electrode's finer k-mesh moved it by up to 0.8 m²/F, but for one that then fell into another structure.", "errors_from_the_lines_bend_and_any_leak_alone": {"permittivity": 0.08, "inverse_capacitance_m2_per_F": 0.02}, "static_permittivity": 20.8, "inverse_interface_capacitance_m2_per_F": 0.8, "added_oxide_thickness_A": 0.3}, "with_frozen_ions": {"method": "r²SCAN+rVV10, on 5×4 k-points with 0.15 eV of Gaussian smearing. A charged sheet over the film draws in 3×10¹² electrons per cm², and the values come from a straight line through the potential's change in the film. The ions are frozen.", "program": "Our DFT code (PAW, 500 eV)", "known_error": "The permittivity was 5% too high on average, against 36 measured crystals. This inverse capacitance wasn't compared with measurements. A k-mesh twice as fine moved it by up to 0.3 m²/F on ten electrodes. VASP repeated it within 0.5 on five of the six stacks that had a value in both codes.", "errors_from_the_lines_bend_and_any_leak_alone": {"permittivity": 0.008, "inverse_capacitance_m2_per_F": 0.04}, "electronic_permittivity": 4.78, "inverse_interface_capacitance_m2_per_F": 0.1, "added_oxide_thickness_A": 0.0}, "bulk_crystal": {"method": "The dielectric response of the film's bulk crystal in r²SCAN+rVV10, along the film's normal, at 0 K and in a fixed cell", "program": "our DFT code", "known_error": "Against measurements, the electronic value was 5% too high on average (41 crystals). The static one was a median of 5% off (43), but up to 60% too high where a mode is soft, and over three times too high in rutile.", "pressure_at_this_lattice_GPa": 0.8, "static_permittivity": 20.6, "electronic_permittivity": 4.78}, "structure": {"about": "As relaxed above. The first 72 atoms are the film's.", "cell_in_the_plane_A": [[5.037, 0.0], [0.0, 7.24]], "symbols": "O O O Hf Hf O O Hf Hf O O O O O O Hf Hf O O Hf Hf O O O O O O Hf Hf O O Hf Hf O O O O O O Hf Hf O O Hf Hf O O O O O O Hf Hf O O Hf Hf O O O O O O Hf Hf O O Hf Hf O O O Ni Al Ni Al Ni Al Ni Al Ni Al Ni Al Ni Al Ni Al Ni Al Ni Al Ni Al Ni Al Ni Al Ni Al Ni Al", "positions_A": "1.18 7.09 36.31; 3.37 4.23 36.28; 3.78 7.00 36.13; -0.01 1.43 35.87; 4.94 5.34 35.84; 0.81 3.33 35.76; 3.22 1.84 34.99; 2.49 7.12 34.56; 2.51 3.67 34.54; 1.24 5.44 34.21; 0.70 1.02 34.11; 3.78 5.39 34.10; 1.23 3.30 32.74; 3.18 0.47 32.69; 3.76 3.21 32.62; -0.01 5.00 32.43; 4.99 1.55 32.27; 0.66 6.83 31.82; 3.18 5.32 31.39; 2.49 3.38 30.91; 2.49 7.12 30.78; 1.23 1.72 30.59; 0.66 4.42 30.53; 3.74 1.60 30.50; 1.23 6.78 29.10; 3.17 3.94 29.06; 3.75 6.67 28.98; -0.03 1.25 28.82; -0.04 4.99 28.70; 0.64 3.05 28.19; 3.17 1.55 27.77; 2.49 6.85 27.27; 2.49 3.35 27.14; 1.22 5.18 26.98; 0.65 0.66 26.91; 3.74 5.06 26.88; 1.23 3.01 25.47; 3.17 0.17 25.44; 3.74 2.89 25.36; -0.03 4.72 25.21; -0.03 1.22 25.08; 0.65 6.52 24.57; 3.17 5.02 24.15; 2.49 3.08 23.64; 2.49 6.82 23.52; 1.23 1.41 23.36; 0.65 4.13 23.29; 3.75 1.29 23.25; 1.22 6.48 21.85; 3.16 3.64 21.81; 3.74 6.36 21.74; -0.04 0.95 21.58; -0.03 4.68 21.46; 0.65 2.74 20.95; 3.17 1.25 20.54; 2.48 6.54 20.05; 2.48 3.05 19.89; 1.22 4.88 19.74; 0.67 0.37 19.64; 3.74 4.75 19.63; 1.22 2.73 18.23; 3.21 7.10 18.22; 3.72 2.58 18.13; 4.96 4.40 17.93; -0.04 0.96 17.81; 0.62 6.19 17.30; 3.12 4.71 16.93; 2.45 2.79 16.39; 2.43 6.57 16.42; 1.27 1.09 16.22; 0.55 3.68 16.03; 3.73 1.02 15.99; 1.29 1.06 6.12; 3.81 1.06 6.00; 2.97 7.09 8.06; 2.13 2.26 8.01; 1.31 1.06 10.00; 3.83 1.08 10.02; 3.03 7.21 11.97; 2.07 2.22 12.02; 1.30 1.02 14.04; 3.84 1.09 14.14; 2.97 3.47 6.12; 0.45 3.47 6.00; 4.65 2.26 8.06; 3.81 4.68 8.01; 2.92 3.46 10.01; 0.41 3.44 10.00; 4.63 2.29 12.09; 3.79 4.70 11.93; 2.91 3.46 13.80; 0.37 3.62 14.22; 4.65 5.88 6.12; 2.13 5.88 6.00; 1.29 4.68 8.06; 0.45 7.09 8.01; 4.67 5.88 9.99; 2.14 5.89 10.03; 1.21 4.57 11.94; 0.48 7.14 11.99; 4.59 5.94 13.78; 2.10 5.84 13.72"}, "run_times": ["structure search with the learned potential PET-MAD and D3 (102 atoms): 196 s on 16 vCPUs (AMD EPYC).", "r²SCAN+rVV10 relaxation of the stack in our DFT code (102 atoms): 510 s on 16 vCPUs (AMD EPYC).", "r²SCAN+rVV10 gating of the stack with frozen ions in our DFT code (102 atoms): 659 s on 16 vCPUs (AMD EPYC).", "r²SCAN+rVV10 gating of the stack with relaxed ions in our DFT code (102 atoms): 1,858 s on 32 vCPUs (AMD EPYC).", "r²SCAN+rVV10 dielectric response of the bulk crystal in our DFT code (12 atoms): 57 s on 16 vCPUs (AMD EPYC)."]}